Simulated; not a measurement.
{"formula": "CdCr2Se4", "space_group": "Fd-3m", "property": "relaxed structure and ground state", "method": {"name": "MS2", "program": "VASP 6.6.1", "in_general": "The crystal is relaxed with density functional theory in VASP, a plane-wave PAW code, using MS2, a meta-GGA functional, with spin. DFT starts from a learned potential's guess (PET-MAD or PET-OMat) where that lies near the starting structure, and from the starting structure too where the guess goes far. A few collinear magnetic orders are tried wherever a moment survives, and the relaxation keeps the starting symmetry unless such an order lowers it. All this is at 0 K, for perfectly ordered crystals, without zero-point energy, spin–orbit coupling, a Hubbard U or long-range dispersion forces. VASP gives the energies, forces and stresses, and our own optimiser moves the atoms and the cell, with the stress corrected for the finite cutoff. In our tests, runs on one structure settled in states up to 0.17 eV per atom apart, and volumes were up to 8% too small."}, "values": {"volume_Å3_per_atom": 22.29, "density_g_per_cm3": 5.66, "formation_energy_eV_per_atom": -0.741, "band_gap_eV": 0.77, "least_direct_gap_eV": 0.83, "magnetic_order": "ferromagnetic", "net_spin_moment_μB_per_formula_unit": 6.0, "largest_atomic_spin_moment_μB": 2.79}, "structure": {"origin_choice": 2, "cell": {"a": 10.768}, "sites": [["Cd", "8a", 0.125, 0.125, 0.125], ["Cr", "16d", 0.5, 0.5, 0.5], ["Se", "32e", 0.2647, 0.2647, 0.2647]], "relaxed_in": "MS2", "starting_structure": "a measured one from the Crystallography Open Database", "before_relaxation": {"space_group": "Fd-3m", "origin_choice": 2, "cell": {"a": 10.74}, "sites": [["Cd", "8a", 0.125, 0.125, 0.125], ["Cr", "16d", 0.5, 0.5, 0.5], ["Se", "32e", 0.2644, 0.2644, 0.2644]]}}, "measured": ["Measured at an unlisted temperature: a = 10.740 Å (Raccah et al., Journal of Applied Physics, 1966; COD 9012053). The relaxed volume is 0.8% larger. In the measured cell, the relaxed fractional coordinates put every atom within 0.01 Å of its measured place."], "notes_on_the_results": {"notes": ["Relaxed CdCr₂Se₄: space group Fd-3m, 14 atoms in the primitive cell, 22.29 Å³ per atom, 5.66 g/cm³", "Neighbours: Cd has 4 Se at 2.61 Å [CdSe₄ tetrahedron]. Cr has 6 Se at 2.54 Å [CrSe₆ octahedron, angles 83 to 97°]. Se has 3 Cr at 2.54 Å and 1 Cd at 2.61 Å. The shortest Cr–Cr distance is 3.81 Å.", "Formation energy: −0.741 eV per atom, from hcp Cd (space group P6_3/mmc), antiferromagnetic bcc Cr (space group Im-3m) and trigonal Se (space group P3_121).", "Magnetism: ferromagnetic, with a net moment of 6.00 μB per formula unit (μ₀M = 0.448 T). The moments within atomic spheres, whose radii are about 0.4 of each atom's shortest bond and so grow with it, are Cr 2.79, Se −0.05 μB.", "This is the lowest state found from six collinear starts. On the structure relaxed from parallel spins, rougher runs with fewer k-points give the states these energies in meV per Cr, by the share of Cr–Cr pairs that are opposed: parallel, 0; 1/4 at 3.81 Å and half at 6.59 Å, +7.4; 1/3 at 3.81 Å and 2/3 at 6.59 Å, +9.7; 2/3 at 3.81 Å and 1/3 at 6.59 Å, +27. With the full k-points, and relaxed only where that promised a gain, the best other state lies 7.4 meV per Cr higher. The gap depends on that small lead: on the k-points of the final runs in MS2, the opposed order at +7.4 meV per Cr has a gap about 0.5 eV wider than this one's. The list leaves out further states, from +32 up.", "Band gap (MS2): 0.77 eV, from the top of the valence bands at Γ in the majority spin to the bottom of the conduction bands at Γ in the other. The least direct gap within one spin is 0.83 eV, at Γ."]}, "run_times": {"this_calculation": ["VASP, MS2 single point, 5 runs (14 atoms, light settings): from 5.0 min (3×3×3 k-mesh) to 10 min (4×4×4 k-mesh, spin-polarised) on 4 vCPUs, summing to 32 min.", "VASP, MS2 single point, 5 runs (spin-polarised): from 5.6 min (14 atoms, 4×4×4 k-mesh) to 21 min (28 atoms, 32 k-points) on 16 vCPUs, summing to 73 min.", "The learned potential PET-OMat, finite-difference Hessian to precondition DFT's relaxation (14 atoms): 13 s on 4 vCPUs (Intel Xeon).", "VASP, MS2 relaxation (14 atoms, 3×3×3 k-mesh, spin-polarised, 3 steps): 15 min on 16 vCPUs (Intel Xeon).", "VASP, MS2 single point with band energies (14 atoms, 4×4×4 k-mesh, bands at 34 k-points, spin-polarised): 14 min on 16 vCPUs (AMD EPYC).", "Together these used 29 vCPU-hours."]}}